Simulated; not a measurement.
{"formula": "BaCuB2O5", "space_group": "C2", "property": "the electronic and static permittivities, Born charges and optical vibrations at Γ", "method": {"name": "the dielectric response, starting from the crystal as relaxed in BLYP", "program": "our DFT code", "run_in": "BLYP", "as_run": ["Our DFT code calculated the response to a field and the vibrations at Γ by perturbation theory in BLYP, for the relaxed crystal, in its magnetic order."], "by_quantity": ["birefringence: BLYP, of the electrons alone, at long wavelengths; in size", "refractive index: BLYP, of the electrons alone, at long wavelengths"], "in_general": "Perturbation theory gives the electronic permittivity and, except in most magnets, the Born charges. Where it can't take the ground state's functional, another stands in. Harmonic vibrations give the ions' part. Against measurements, r²SCAN's electronic permittivity was typically 5% off (HSE06's 2%), at worst 31% high or 66% low, and the top frequency 3%. Across 120 crystals, r²SCAN's static permittivity was typically 4% off below 20, and 21% above. Our DFT code gives the electrons' response and force constants. A repeat uses VASP. Our own scripts take slopes where runs give only forces or Berry phases, impose symmetry and sum rules, find the modes, and apply Gonze and Lee's formulas.", "caveats": ["In our tests r²SCAN's ε∞ was 7% above measurement in GaAs, but 29% in Cu₂O, whose band edge has d states."]}, "notes": ["Our DFT code calculated the response to a field and the vibrations at Γ by perturbation theory in BLYP, for the relaxed crystal, in its magnetic order."], "caution": "Some of these results are doubtful; see the notes after them.", "values": {"electronic_permittivity": 3.88, "static_permittivity": 10.0, "refractive_index": 1.969, "birefringence": 0.553, "lowest_optical_vibration_at_Γ_in_cm⁻¹": 79, "highest_vibration_at_Γ_without_the_longitudinal_shift_in_cm⁻¹": 1283, "highest_vibration_at_Γ_with_the_longitudinal_shift_in_cm⁻¹": 1367}, "structure": {"cell": {"a": 6.553, "b": 9.348, "c": 4.211, "beta": 96.7}, "sites": [["Ba", "2a", 0, 0, 0], ["Cu", "2b", 0, 0.5865, 0.5], ["B", "4c", 0.1792, 0.3034, 0.4081], ["O", "2b", 0, 0.2359, 0.5], ["O", "4c", 0.1901, 0.7229, 0.7466], ["O", "4c", 0.2188, 0.4456, 0.4701]], "relaxed_in": "BLYP", "starting_structure": "a measured one from the Crystallography Open Database"}, "notes_on_the_results": {"notes": ["Electronic permittivity ε∞, with the ions held: 4.85 along b, and from 2.72 to 4.06 in the plane of a and c, with a mean of 3.88. Well below the gap and above the vibrations, the mean gives a refractive index of 1.969, and the birefringence is 0.553. In BLYP, whose gaps are usually too narrow, the least direct gap is only 0.98 eV, so the index and the figures that follow from it may be too large. In our tests r²SCAN's ε∞ was 7% above measurement in GaAs, but 29% in Cu₂O, whose band edge has d states.", "Born charges in e, as means over directions: Ba +2.68 (principal values +2.45, +2.64 and +2.94), Cu +1.71 (principal values +0.69, +2.18 and +2.27), B +2.14 (principal values +0.36, +2.55 and +3.51), O1 −1.67 (principal values −2.78, −1.54 and −0.69), O2 −1.86 (principal values −3.13, −1.33 and −1.13), O3 −1.64 (principal values −2.43, −1.44 and −1.04).", "Static permittivity, with the ions free and the cell held: 12.7 along b, and from 7.53 to 9.78 in the plane of a and c, with a mean of 10.0. Of the 6.13 that the ions add to the mean, 1.74 comes from the vibration at 79 cm⁻¹ (kinetic energy 53% Ba, 23% Cu and 20% O), 1.29 from that at 87 cm⁻¹ (52% Ba, 28% Cu and 16% O) and 0.60 from that at 123 cm⁻¹ (56% O and 28% Ba). The polar vibrations' mean frequency, weighted by what each adds and taken over inverse squares, is 106 cm⁻¹.", "Optical vibrations at Γ, without the longitudinal shift, run from 79 to 1283 cm⁻¹, and number 24. The lowest one's kinetic energy is 53% Ba, 23% Cu and 20% O, and the highest one's 75% B and 25% O. With the field that a long polar wave brings, the highest frequency in any direction is 1367 cm⁻¹."], "on_the_method": {"caveats": ["In BLYP, whose gaps are usually too narrow, the least direct gap is only 0.98 eV, so the index and the figures that follow from it may be too large."]}}, "run_times": {"this_calculation": ["Our DFT code, BLYP DFPT Γ-point phonons, permittivity and Born charges with their ground state (18 atoms, 96 k-points, 384-point k-mesh for the field's response in a reduced basis, spin-polarised): 20 min on 16 vCPUs (Intel Xeon)."]}}